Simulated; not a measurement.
{"subject": "Segregation of S in place of Mo to the coincidence interface of tetragonal MoSi2(110) with N-terminated WC-type TaN(0001)", "series": ["Guests in place of Mo at the coincidence interface of tetragonal MoSi2(110) with N-terminated WC-type TaN(0001), in which the guest changes", "S in place of Mo at the interfaces of MoSi2 (C11b), in which the other material or the faces that meet changes"], "method": "Plane-wave PAW r²SCAN, at a cutoff of 510 eV, with no spin–orbit coupling, zero-point energy or entropy. The periodic cell has 141 sites and one guest for every 0.71 nm² of the interface, 9.0 Å from its images. Its size is fixed, and its second interface, whose atoms are held, is 14.3 Å away across the MoSi2. The learned potential PET-MAD proposed forms at the interface from 41 starts. r²SCAN relaxed 3 of those forms, mostly the likeliest to be lowest. The perfect crystal, in a cell of 81 sites, was searched likewise. Throughout, the perfect crystal included, the guest replaces one Mo atom. It may prefer another sort of site, which isn't compared here. A guest beside a vacancy wasn't tried, and a large one may lie lower there. Nor was it tried on the sites of the TaN or inside that, where it may lie lower. Relaxations ran to 0.015 eV/Å, looser than the program's default, on 6 k-points with a Gaussian smearing of 0.25 eV. Each energy is a single point on 33 k-points, at a smearing of 0.15 eV, with a search for lower electronic states, extrapolated to no smearing. In those the program solves a few k-points and interpolates to the rest, which isn't its default, and the search's trials take a coarser mesh. The other cells' meshes are about as dense. The other methods are such single points on r²SCAN's lowest structures, scaled to their own volume of MoSi2: PBEsol (480 eV, lengths × 0.9978) and RPBE (480 eV, lengths × 1.0101). Neighbours are an element's atoms up to 1.25 times as far as its nearest. A segregation energy is a form's energy less that of the guest's lowest form in the perfect crystal, so a negative one means that the interface binds it. The perfect crystal's lowest form was also relaxed in r²SCAN in a cell of 432 sites. That changes its lowest energy by +0.00 eV in r²SCAN, +0.01 eV in PBEsol and +0.01 eV in RPBE, and the segregation energies count from there. Whether the guest would dissolve or precipitate isn't tested.", "known_errors": "In our tests on 6 cases at interfaces, twice the area moved the lowest segregation energy by 0.04 eV on average (8% of the mean size, and at most 0.11 eV), and the change in the work of separation by 0.07 eV on average (8% of the mean size, and at most 0.18 eV). Harder searches on other potentials found a form over 0.05 eV lower, in the bulk or at the interface, in none of 20 random cases, and on the faces in 4 of 20. None of those tests had a compound wire or SiO2. In MoSi2 and WSi2 a defect's energy can converge slowly with the cell's size. So a weak binding's sign may differ at a lower coverage. ", "lab_check": "Too few measurements could be compared to pass or fail our segregation energies at interfaces. Against the only one, a loosely measured enthalpy at Al's interface with Al₂O₃, r²SCAN bound the guest too weakly, by 57% of the measured size.", "clean_interface": {"method": "r²SCAN", "surface_cells_of_wire_and_partner": [4, 9], "angle_between_their_shortest_lattice_vectors_deg": 0.1, "wire_strain_percent": 0, "partner_principal_strains_percent": [2.8, 2.5], "wire_thickness_A": 14.3, "partner_thickness_A": 10.6, "wire_atoms_in_a_full_layer": 12, "wire_atoms_added_at_the_interface": 6, "wires_outer_layers": [{"atoms": 6, "spacing_from_the_partners_first_layer_A": 1.35}, {"atoms": 12, "spacing_from_the_partners_first_layer_A": 3.45}], "pairs_across_the_interface": {"Mo-N": {"shortest_A": 2.06, "within_2.7_A": {"pairs_per_nm2": 8.5, "mean_A": 2.26}}, "Mo-Ta": {"shortest_A": 2.85, "within_3.89_A": {"pairs_per_nm2": 7.1, "mean_A": 3.18}}, "Si-N": {"shortest_A": 1.71, "within_2.18_A": {"pairs_per_nm2": 9.9, "mean_A": 1.8}}, "Si-Ta": {"shortest_A": 2.56, "within_3.37_A": {"pairs_per_nm2": 7.1, "mean_A": 2.83}}}, "work_of_separation_J_m2": 3.42, "parted_face": "The faces keep the interface's own arrangement or number of atoms, so they aren't both perfect.", "work_of_adhesion_against_a_perfect_face_J_m2": 2.63, "work_of_parting_one_layer_within_the_wire_J_m2": 4.0, "found_by": "learned potentials' searches over translations and the number of the wire's formula units, with the lowest forms relaxed in r²SCAN. The orientation and termination were chosen, and the interface was kept sharp.", "antisites": "The clean interface already has Si near a site of the crystal's Mo (0.3 Å from the plane). Sites here are named by their atoms in the clean cell. So a guest or vacancy in such an atom's place is really on the other sublattice, and its binding includes that antisite's removal, while the other element in its place restores the crystal's order."}, "in_the_perfect_crystal": [{"form": "in place of Mo", "r²SCAN": {"site_without_the_guest": {"neighbours": "10 Si at a mean 2.60 Å and 4 Mo at a mean 3.20 Å", "Voronoi_volume_A3": 13.3}, "guest_off_that_site_A": 0.84, "guest_to_neighbours_A": {"Si": [2.08, 2.38, 2.38, 2.38, 2.39]}, "guest_Voronoi_volume_A3": 13.6, "largest_move_of_the_host_A": 0.3, "guest_Bader_charge_e": -1.58}}], "at_the_interface": [{"form": "in place of Mo, 0.5 Å from the plane", "such_places_per_nm2": 1.41, "r²SCAN": {"site_without_the_guest": {"Voronoi_volume_A3": 13.2}, "guest_off_that_site_A": 0.86, "guest_to_neighbours_A": {"Si": [2.15, 2.5], "Mo": [2.35, 2.41], "N": [2.39, 2.87]}, "guest_Voronoi_volume_A3": 14.8, "largest_move_of_the_host_A": 0.59, "guest_Bader_charge_e": -1.05, "segregation_energy_eV": -4.74}}, {"form": "in place of Mo, 0.5 Å from the plane (the tightest site)", "such_places_per_nm2": 1.41, "r²SCAN": {"site_without_the_guest": {"Voronoi_volume_A3": 13.2}, "guest_off_that_site_A": 0.72, "guest_to_neighbours_A": {"Si": [2.2, 2.42], "N": [2.27], "Mo": [2.35, 2.43]}, "guest_Voronoi_volume_A3": 14.3, "largest_move_of_the_host_A": 0.34, "guest_Bader_charge_e": -1.03, "segregation_energy_eV": -4.66}}, {"form": "in place of Mo, 1.0 Å from the plane (the roomiest site)", "such_places_per_nm2": 1.41, "r²SCAN": {"site_without_the_guest": {"neighbours": "9 Si at a mean 2.67 Å and 4 Mo at a mean 2.98 Å", "Voronoi_volume_A3": 14.2}, "guest_off_that_site_A": 1.17, "guest_to_neighbours_A": {"Si": [2.19, 2.5, 2.61], "Mo": [2.36, 2.41], "N": [2.79, 2.96]}, "guest_Voronoi_volume_A3": 15.9, "largest_move_of_the_host_A": 0.54, "guest_Bader_charge_e": -1.14, "segregation_energy_eV": -3.95}}], "lowest_form": {"segregation_energy_eV": {"r²SCAN": -4.74, "PBEsol": -4.18, "RPBE": -4.33}, "agreement": "The methods agree on the sign. In r²SCAN, PBEsol and RPBE the interface binds the guest. They span 0.56 eV, or 12% of the largest."}, "cohesion": {"method": "The cell is parted between its two materials by 13 Å of vacuum, with a dipole correction, and relaxed. The change in the work of separation is the guest's energy on the faces less that in its lowest form at the interface (Rice and Wang's measure), so a positive one strengthens it and a negative one embrittles it. This is ideal brittle parting, with no plasticity, and it matters only as far as the guest gathers there. r²SCAN relaxed 6 forms on the faces, all but one from the potential. The two materials stay joined at the cell's second interface.", "lab_check": "This sort missed its lab check, of the sign of a guest's effect on adhesion. With the guest in the lowest form that counted on either face, r²SCAN (in some cases r²SCAN+rVV10) had the right sign in 12 of 13 cases where it lowers a measured adhesion, and in 6 of 11 where it raises one (3 of 11 before we found values on oxides' faces unsound, and stopped counting them). With the guest kept on the wire's face those were 9 of 13 and 9 of 11. Most of the measurements are loose, and a bare face can be far more reactive than a real one.", "doubts": ["Some of these results are doubtful; see the notes after them."], "with_the_guest_on_the_face_of_the_wire": {"form": "in place of Mo, 0.2 Å beyond the outermost plane of the face of MoSi2", "r²SCAN": {"site_without_the_guest": {"neighbours": "2 Mo at a mean 2.74 Å and 4 Si at a mean 2.51 Å"}, "guest_off_that_site_A": 1.22, "guest_to_neighbours_A": {"Si": [2.15], "Mo": [2.51, 2.51]}, "largest_move_of_the_host_A": 1.67, "guest_Bader_charge_e": -1.07, "change_in_work_function_eV": 0.29, "segregation_energy_eV": -8.45}, "change_in_work_of_separation_eV_per_guest": {"r²SCAN": -3.71, "PBEsol": -3.79, "RPBE": -3.43}}, "with_the_guest_on_the_face_of_the_other_material": {"form": "on an atom of Ta that has come out through the N layer of the face of TaN, with one Mo site left empty on the other face", "r²SCAN": {"site_without_the_guest": {"neighbours": "2 Mo at a mean 2.75 Å and 4 Si at a mean 2.51 Å"}, "guest_to_neighbours_A": {"Ta": [2.17]}, "largest_move_of_the_host_A": 0.33, "guest_Bader_charge_e": -0.71, "change_in_work_function_eV": 1.6}}, "notes_on_the_results": {"doubts": ["A form that counts on the faces moves three or more of the host's atoms by over 0.6 Å in this narrow cell, so its energy may depend on the coverage. ", "Relaxed again without the guest, the host of the form on the TaN ends in another form, 0.22 eV below the clean parted cell in r²SCAN. The guest's energies there count from that host, whose final single point has forces of up to 0.70 eV/Å. If it takes that form only once the guest has gone, they're too high by as much.", "In r²SCAN, on the faces, the cell without the guest is magnetic, which may be an artefact.", "So its faces are metastable, and the value of a guest that disturbs them is unsure by up to about 0.9 eV."]}}, "structure": {"about": "The lowest form at the interface, relaxed in r²SCAN, in Å, from the guest outwards. The interface is normal to z.", "cell": [[9.035, 0.0, 0.0], [4.496, 7.837, 0.0], [0.503, -0.389, 24.841]], "atoms": "S 0.00 0.00 0.00; Si -0.18 1.34 -1.68; Mo -0.07 -1.64 -1.67; N -0.75 -1.02 2.02; Mo -2.00 -1.28 0.41; Si -2.15 1.23 0.32; Si 2.21 -0.18 -1.65; N 1.04 1.84 1.95; Si -2.53 -0.11 -1.73; N 2.53 -1.00 1.88; Ta -0.60 0.85 3.15; N -2.12 1.71 1.94; Si 2.33 2.57 0.90; Mo 2.13 2.38 -1.70; Ta 0.87 -1.75 3.09; Si 1.05 -3.56 0.13; Mo -2.45 2.48 -1.67; Si 2.26 -2.73 -1.62; Ta 2.38 0.73 3.09; Si -2.36 -2.91 -1.48; N 0.91 -3.51 1.84; Si 1.02 -0.88 -3.85; Mo -1.24 0.44 -3.86; Si -0.08 3.77 -1.58; N -3.68 -0.98 1.88; Ta -2.19 -1.83 3.18; Si 1.03 1.73 -3.90; N 3.69 1.82 1.86; Si -1.23 -2.19 -3.82; N -2.15 -3.67 1.85; Si 4.32 1.09 -1.58; N -0.65 -0.88 4.62; Ta 0.76 3.52 3.10; Ta -3.71 0.86 3.11; N 0.83 1.72 4.62; Si -1.25 3.06 -3.87; Ta -2.14 3.45 3.11; Mo -4.62 -1.50 -1.64; Mo 3.28 0.43 -3.91; N 2.35 -0.89 4.63; Mo 1.04 -3.48 -3.87; Si -3.50 -0.89 -3.90; N -2.16 1.71 4.58; Si -3.52 1.75 -3.86; Si -5.17 -1.81 0.83; N 0.88 -3.49 4.57; Si 4.27 3.65 -1.69; Si 3.25 3.03 -3.90; N -3.65 -0.86 4.63; Ta 3.93 3.48 3.11; Ta -0.66 0.86 6.02; N -2.16 -3.52 4.59; N 3.86 1.72 4.57; Si -0.11 1.06 -6.14; Mo -3.49 -3.48 -3.87; Ta 0.85 -1.75 5.99; Mo -0.09 -1.54 -6.13; Ta -5.13 -1.75 3.29; N -5.16 -3.33 1.89; Ta 2.35 0.86 5.99; Si 2.17 -0.23 -6.13; Si -2.34 -0.23 -6.13; Ta -2.16 -1.75 6.02; Mo 2.15 2.38 -6.15; Mo -2.36 2.37 -6.12; Ta 0.83 3.46 6.01; Ta -3.67 0.87 6.00; Si 2.16 -2.85 -6.12; Si -0.09 3.69 -6.11; Si -2.35 -2.85 -6.12; Si -5.72 -2.16 -3.87; Ta -2.18 3.46 6.01; N -0.66 -0.88 7.41; Si 4.40 1.06 -6.14; N 0.85 1.74 7.42; N -5.17 -3.51 4.64; N 2.33 -0.88 7.40; Mo -4.61 -1.54 -6.14; Ta 3.85 3.47 5.99; N -2.18 1.73 7.45; Ta -5.17 -1.75 6.05; N 0.85 -3.49 7.39; N -3.65 -0.87 7.42; Si 4.42 3.69 -6.13; N -2.16 -3.50 7.40; Mo -1.22 0.41 -8.38; Si 1.04 -0.90 -8.38; N 3.85 1.75 7.40; Si 1.06 1.71 -8.40; Si -1.19 -2.19 -8.38; Si -1.25 3.01 -8.36; Ta -0.67 0.87 8.93; Mo 3.30 0.40 -8.41; Ta 0.82 -1.75 8.85; Mo 1.05 -3.52 -8.37; Si -3.50 -0.91 -8.40; Ta 2.37 0.86 8.83; Si -3.48 1.71 -8.37; Ta -2.15 -1.75 8.86; Si 3.28 3.00 -8.40; Ta 0.83 3.48 8.91; Ta -3.70 0.87 8.87; N -5.17 -3.50 7.43; Mo -3.47 -3.51 -8.37; Ta -2.18 3.48 8.92; N -0.67 -0.89 10.06; N 0.97 1.66 10.07; Ta 3.84 3.51 8.85; Ta -5.18 -1.71 8.83; Si -5.72 -2.19 -8.40; N 2.34 -0.87 10.13; N -2.29 1.68 10.14; N 0.83 -3.48 10.05; Si -0.07 1.01 -10.64; Mo -0.06 -1.56 -10.59; N -2.18 -3.49 10.05; N -3.72 -0.88 10.19; Si -2.34 -0.25 -10.64; Si 2.21 -0.25 -10.76; N 3.81 1.72 10.18; Mo -2.37 2.34 -10.60; Mo 2.18 2.35 -10.68; Si -0.06 3.67 -10.53; Si 2.16 -2.85 -10.64; Si -2.35 -2.89 -10.59; Si 4.40 1.03 -10.70; Mo -4.59 -1.56 -10.68; N -5.18 -3.32 10.07; Si 1.40 1.35 11.78; Si 1.63 -1.28 11.77; Mo -0.70 -0.09 12.04; Si 4.44 3.65 -10.64; Si -2.86 1.34 11.84; Si -2.98 -1.29 11.83; Mo 3.82 -0.02 11.72; Si -0.71 -2.64 12.19; Si -0.65 2.62 12.28; Si 3.83 2.55 11.83; Mo 1.51 -3.90 12.04; Mo -2.90 -3.91 12.00; Si -5.24 -2.80 11.78"}, "run_times": ["relaxations with the learned potential PET-MAD, which propose the guest's sites, 3 runs (81 to 141 atoms): 66 to 679 s each on 16 vCPUs (AMD EPYC, Intel Xeon).", "r²SCAN relaxation, 21 runs (81 to 141 atoms): 67 to 2,644 s each on 8 vCPUs (AMD EPYC, AMD EPYC 9755, Intel Xeon).", "r²SCAN single point, with a search for lower electronic states, in the DFT code, 4 runs (81 atoms): 222 to 360 s each on 8 vCPUs (AMD EPYC).", "PBEsol stresses of the perfect crystal, for its lattice, in the DFT code (3 atoms): 20 s on 16 vCPUs (AMD EPYC).", "PBEsol single point, with a search for lower electronic states, in the DFT code, 4 runs (81 atoms): 78 to 196 s each on 8 vCPUs (AMD EPYC).", "RPBE stresses of the perfect crystal, for its lattice, in the DFT code (3 atoms): 19 s on 16 vCPUs (AMD EPYC).", "RPBE single point, with a search for lower electronic states, in the DFT code, 4 runs (81 atoms): 99 to 208 s each on 8 vCPUs (AMD EPYC).", "r²SCAN single point, with a search for lower electronic states, in the DFT code, 2 runs (141 atoms): 48 to 127 s each on one H200.", "r²SCAN single point, with a search for lower electronic states, in the DFT code, 3 runs (141 atoms): 785 to 1,714 s each on 16 vCPUs (AMD EPYC, Intel Xeon).", "PBEsol single point, with a search for lower electronic states, in the DFT code (141 atoms): 624 s on 16 vCPUs (Intel Xeon).", "PBEsol single point, with a search for lower electronic states, in the DFT code, 2 runs (141 atoms): 24 to 34 s each on one H200.", "RPBE single point, with a search for lower electronic states, in the DFT code (141 atoms): 325 s on 16 vCPUs (AMD EPYC).", "RPBE single point, with a search for lower electronic states, in the DFT code, 2 runs (141 atoms): 24 to 45 s each on one H200.", "r²SCAN relaxation, 3 runs (141 to 432 atoms): 18 to 28 s each on one H100.", "r²SCAN single point, with a search for lower electronic states, in the DFT code, 5 runs (141 to 432 atoms): 59 to 302 s each on one H100.", "PBEsol single point, with a search for lower electronic states, in the DFT code, 5 runs (141 to 432 atoms): 24 to 47 s each on one H100.", "RPBE single point, with a search for lower electronic states, in the DFT code, 5 runs (141 to 432 atoms): 24 to 51 s each on one H100.", "rev-vdW-DF2 stresses of the perfect crystal, for its lattice, in the DFT code (3 atoms): 36 s on 16 vCPUs (Intel Xeon).", "rev-vdW-DF2 single point, with a search for lower electronic states, in the DFT code, 2 runs (81 atoms): 110 to 112 s each on 8 vCPUs (AMD EPYC).", "rev-vdW-DF2 single point, with a search for lower electronic states, in the DFT code, 2 runs (432 atoms): 26 to 34 s each on one H100."]}